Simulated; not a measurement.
{"formula": "CsTl2MnBr8", "space_group": "P2/m", "property": "relaxed structure and formation energy", "method": {"name": "r²SCAN+U+rVV10 (U = 1.7 eV on Mn)", "program": "our DFT code", "known_error": "On oxides and halides with a U in our tests, it missed measured formation enthalpies by 0.03 eV per atom and volumes by 2% on average. Its competing phases and elements may have used any of our builds. Put on one zero, their energies agreed within 0.13 meV per atom in nine of ten, but about one magnetic run in fifty ended in another state."}, "notes": ["A learned potential took the relaxation's first steps, and DFT finished it. No distortion of lower symmetry was looked for, except any that an order of spins or orbitals brings, so the crystal may be unstable against one.", "The values with spin–orbit coupling rest on a further run, with no atom moved and the spins started along c. All the others leave it out. In our tests on six compounds, our DFT code and VASP differed by 0.01 eV per atom on average in the coupling's effect on the formation energy.", "The hull is built from a list of measured and predicted phases of these elements, in the same method. Most of those were relaxed by a learned potential and then loosely by DFT, which in a few left the potential's cell as it was.", "The energies of the metals with a U, and of O₂, F₂ and Cl₂, each have a shift that is fitted to measured formation enthalpies.", "The states at the Fermi level are averaged over about 0.1 eV.", "A label such as Br1 counts that element's sites, in the structure's order.", "The formation energy is relative to bcc Cs, hcp Tl, Mn's fitted energy and solid Br₂.", "Our list of phases has no other structure of this formula, so none was compared.", "r²SCAN+U+rVV10 can choose the wrong magnetic order, or give one to a crystal that really has none."], "caution": "Some of these results are doubtful; see the notes after them.", "structure": {"cell": {"a": 5.855, "b": 7.114, "c": 9.424, "beta": 106.04}, "sites": [["Cs", "1a", 0, 0, 0], ["Tl", "2n", 0.3379, 0.5, 0.674], ["Mn", "1c", 0, 0, 0.5], ["Br", "2m", 0.3506, 0, 0.7199], ["Br", "2n", 0.2456, 0.5, 0.0007], ["Br", "4o", 0.1668, 0.2514, 0.3693]], "relaxed_in": "r²SCAN+U+rVV10 (U = 1.7 eV on Mn)", "before_relaxation": {"source": "a calculated one from the Alexandria database", "space_group": "P2/m", "cell": {"a": 6.089, "b": 7.263, "c": 9.718, "beta": 104.8}, "sites": [["Cs", "1a", 0, 0, 0], ["Tl", "2n", 0.3171, 0.5, 0.6787], ["Mn", "1c", 0, 0, 0.5], ["Br", "2m", 0.3332, 0, 0.7045], ["Br", "2n", 0.2485, 0.5, 0.0044], ["Br", "4o", 0.165, 0.2421, 0.3772]]}}, "values": {"formation_energy_eV_per_atom": -0.945, "energy_above_hull_meV_per_atom": 116, "band_gap_eV": 0.0, "states_at_fermi_level_per_eV_per_atom": 0.2, "unenhanced_sommerfeld_coefficient_mJ_per_K2_per_mol_of_atoms": 0.47, "density_g_per_cm3": 5.44, "volume_Å3_per_atom": 31.44, "magnetic_order": "ferromagnetic", "kind_of_order_is_decided_in_this_method": false, "net_moment_μB_per_formula_unit": 3.15, "formation_energy_with_spin_orbit_eV_per_atom": -0.916, "band_gap_with_spin_orbit_eV": 0.0, "states_at_fermi_level_with_spin_orbit_per_eV_per_atom": 0.22, "dimensions_of_bonding": 3, "is_polar": false, "nearest_neighbours_Å": {"Mn–Br": 2.48, "Br–Br": 2.87, "Tl–Br": 3.27, "Cs–Br": 3.77}, "neighbours": {"Cs": "12 Br at 3.77 to 3.98 Å [distorted CsBr₁₂ icosahedron]", "Tl": "10 Br at 3.27 to 3.58 Å", "Mn": "6 Br (2 at 2.48 and 4 at 2.52 Å) [MnBr₆ octahedron, angles 86 to 94°]", "Br1": "1 Mn at 2.48 Å, 2 Tl at 3.58 Å and 2 Cs at 3.77 and 3.98 Å", "Br2": "2 Br at 2.87 and 2.98 Å, 2 Tl at 3.27 and 3.35 Å and 2 Cs at 3.84 Å", "Br3": "1 Mn at 2.52 Å, 3 Tl (1 at 3.28, 1 at 3.37 and 1 at 3.52 Å) and 1 Cs at 3.79 Å"}, "lowest_mixture_of_other_formulas": [{"formula": "Cs3Tl2Br9", "space_group": "R-3c", "share_of_atoms": 0.389, "formation_energy_eV_per_atom": -1.289, "structure_is_by_analogy": true}, {"formula": "TlBr3", "space_group": "C2/m", "share_of_atoms": 0.278, "formation_energy_eV_per_atom": -0.577, "structure_is_by_analogy": true}, {"formula": "TlMnBr3", "space_group": "Pnma", "share_of_atoms": 0.208, "formation_energy_eV_per_atom": -1.159, "structure_is_by_analogy": true}, {"formula": "MnBr2", "space_group": "P-3m1", "share_of_atoms": 0.125, "formation_energy_eV_per_atom": -1.259, "structure_is_from": "the Materials Project"}], "energy_above_that_mixture_meV_per_atom": 116}, "notes_on_the_results": {"notes": ["Through its 10 Br, Tl shares faces with 2 Tl and 2 Mn, edges with 3 Tl, and corners with 2 Tl and 2 Mn. Through its 6 Br, Mn shares faces with 4 Tl, and corners with 4 Tl. That count leaves out Cs.", "The magnetic order is undecided, since the lowest states are too close to rank with confidence.", "Occupations of the d shells' natural orbitals, out of 1 for each spin, with U = 1.7 eV on Mn: Mn, majority 1.00 × 3, 0.83, 0.75 and minority 0.25, 0.23, 0.07, 0.06 × 2.", "The electrons with a U may settle in several states, and this is the lowest that a search found in this cell.", "The crystal comes out as a metal with its U, which suits insulators: a U favours moments, and an order of charges or orbitals that would open a gap can be missed."]}, "run_times": {"relaxation_and_ground_state": ["The learned potential PET-OMat, first guess at the structure, which DFT may not use (12 atoms): 11 s on 4 vCPUs (AMD EPYC).", "Our DFT code, r²SCAN+U+rVV10 single point, 12 runs (12 atoms, spin-polarised): from 8 s (16 k-points, light settings) to 13 s (24 k-points) on 4 vCPUs (AMD EPYC), summing to 2.1 min.", "Our DFT code, r²SCAN+U+rVV10 single point, 12 runs (spin-polarised, light settings): from 6 s (12 atoms, 80 k-points) to 20 s (48 atoms, 24 k-points) on 16 vCPUs, summing to 2.1 min.", "Our DFT code, r²SCAN+U+rVV10 search for the lowest filling of the orbitals, 2 runs (12 atoms, 6 k-points, spin-polarised, light settings): 15 to 18 s each on 4 vCPUs (AMD EPYC).", "Our DFT code, r²SCAN+U+rVV10 relaxation, 6 runs (spin-polarised): from 22 s (12 atoms, 90 k-points, 8 steps) to 9.0 min (48 atoms, 60 k-points, 6 steps) on 16 vCPUs, summing to 15 min.", "Our DFT code, r²SCAN+U+rVV10 single point with band energies (12 atoms, 240 k-points, bands at 176 k-points, spin-polarised): 27 s on 16 vCPUs (AMD EPYC).", "Our DFT code, r²SCAN+U+rVV10 single point with density of states (12 atoms, 48 k-points, 384-point k-mesh for the density of states, spin-polarised): 13 s on 16 vCPUs (AMD EPYC).", "Our DFT code, r²SCAN+U+rVV10+SOC single point with density of states (12 atoms, 48 k-points, 384-point k-mesh for the density of states): 33 s on 16 vCPUs (AMD EPYC).", "Together these used 5.0 vCPU-hours."]}}